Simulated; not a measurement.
{"property": "formation energy and charge levels of a defect in a 2D semiconductor or insulator", "host": "monolayer WS₂ (2H)", "formula": "WS2", "defect": "an adatom of W", "symbol": "W_ad", "series": ["Adatoms on monolayer WS₂, with what is put in changing", "Monolayers with W as an adatom, with the host changing", "W_ad in monolayer WS₂, with the biaxial strain changing"], "method": "Plane-wave PAW DFT in our DFT code, on a free-standing monolayer that repeats only in its plane, with no symmetry and no vibrations. r²SCAN+rVV10 made 128 rough relaxations in a cell of 48 sites at one k-point, from different sites, remade bonds, random moves and net spins, and from the lowest neutral shapes among 120 relaxations in the learned potential PET-MAD and in another. r²SCAN+rVV10 relaxed the lowest few at each charge in the main cell of 108 sites at Γ, and HSE06, which has no dispersion here, relaxed the lowest few of those, and each charge's shape at the next. r²SCAN+rVV10 also tried HSE06's lowest. rev-vdW-DF2 relaxed only r²SCAN+rVV10's lowest, or failing that HSE06's. Each of these three functionals has its own lattice, which is held. Forces were brought under 0.025 eV/Å. The charges from −2 to +2 were tried. The screened hybrid is a single point on HSE06's structure. It is r²SCAN with a share of exact exchange that follows the sheet's calculated screening, from 7% at short range to 100% at long range. Spin–orbit coupling is only in the values that name it, which are single points with any moment along the normal. Each listed charge's lowest state in the main cell was tested by our DFT code's search for lower electronic states. A charged cell is corrected to a lone defect by our own form of the dielectric-slab correction (after Komsa and others, Phys. Rev. X 4, 031044), with r²SCAN+rVV10's static polarisabilities and the far atoms' potentials. The large cell has 243 sites.", "lab_check_and_known_error": "This kind missed its lab check for levels, sites and ionisation energies, and passed it for the type of doping. The levels were measured by tunnelling in Mo and W dichalcogenides on substrates, while these sheets are free, and are themselves uncertain by 0.1 to 0.35 eV. With spin–orbit shifts added, HSE06's one-electron levels missed 21 measured depths by 0.30 eV on average (14% of the gap, against a mark of 10%), mostly by being shallower, and ordered 87% of clearly different pairs rightly. Its charge transition levels missed 12 by 0.29 eV (15%), the screened hybrid's by 0.27 (14%), and both ordered only 55% rightly. HSE06 had the measured type of doping in 24 of 26 cases, and the site, shape or spin in 10 of 14, some of them measured on thicker crystals, and two hosts' ionisation energies missed by 3% on average. Before doubtful measurements were set aside those were 25 of 29, 10 of 15 and, for three hosts, 6%. No formation energy was checked against a measurement. In r²SCAN+rVV10, and mostly in Mo and W dichalcogenides, a cell about twice as large moved formation energies and levels by 0.02 eV on average (under 1% of the mean energy or gap), though a shallow carrier's can move by 0.2. In that functional VASP repeated 49 formation energies to 0.02 eV on average (0.7% of their mean size), and 99 levels to under 0.01 eV (0.3% of the gap). In 59 cases from across this kind, a search with three times the starts found an HSE06 state that was over 0.1 eV lower (4% of a typical gap) at 10 of 195 charges, by up to 0.85 eV, though at none in a Mo or W dichalcogenide.", "definitions": "A defect counts as named while its guests stay near their sites and no other atom leaves its own by most of a bond. Other defects of the same atoms, such as swaps, weren't searched in full. Charge transition levels are thermodynamic, between the lowest shapes and spins found at each charge, and include the weakly screened energy of charging a sheet in vacuum. Of the band gaps, only the screened hybrid's and G₀W₀'s have that energy too, so a level just beyond another method's edge (a negative depth) can be inside a free sheet's gap. The screened hybrid's depths can be a few tenths of an eV too large, as its gap is mostly wider than G₀W₀'s and lacks spin–orbit coupling. A substrate or a dielectric would narrow the gap, and make donors and acceptors shallower. A carrier spreads over the cell if its mean weight on the outer half of the atoms is over 60% of that on all. A charge that is only such a carrier isn't counted, and a method that doesn't hold a charge has no value for its levels. A defect that is positive at mid-gap acts as a donor, and one that is negative as an acceptor, while a neutral one may still be a deep trap. There two charges are given where a level lies within 0.1 eV, and a neutral defect's spread carrier counts as given up. The screening length is 2π times the in-plane polarisability. One-electron levels are Kohn–Sham eigenvalues above that method's valence band, aligned by the far atoms with no charge correction. They're among the ten bands on either side of the last filled one, less those that spread over the cell. Without spin or spin–orbit coupling each holds two electrons. HSE06's solid reservoirs have r²SCAN+rVV10's cells, which are scaled to its own minimum unless they hold layers, chains or molecules. In a limit that is rich in one of the host's elements, the monolayer sets the other's, and no further compound is considered. A method in which the monolayer is unstable against its elements has no such limits. Heights count from the bent sheet, and nearest atoms are in Å from the defect's middle, with z along the normal. Moments are Hirshfeld's. A small v is a vacancy.", "notes": ["In HSE06 and r²SCAN+rVV10 neutral W_ad is metastable, since the same atoms are lower as another defect, which is described at the end. No barrier between them was calculated, and no other neutral value is of that form.", "W_ad(+1) is counted, in r²SCAN+rVV10 and the runs that start from it, with a net spin of 1 μB and another shape. There: One W lies 0.15 Å beyond the sheet's outer plane of atoms, in a hollow, with 4 S at 2.28 (×2), 2.51 and 2.57 Å and 5 W at 2.36, 2.91 (×2) and 3.78 (×2) Å. Of the host's atoms, these have drawn apart: S–W from 2.41 to 3.53 Å (×2). The sheet bends by 0.2 Å across the cell.", "In HSE06 the level to the charge +2 lies well inside the valence band, and isn't listed.", "In HSE06 the level to the charge -2 lies well inside the conduction band, and isn't listed."], "host_values": {"lattice_constants_Å": {"HSE06": [3.159], "r²SCAN+rVV10": [3.17], "rev-vdW-DF2": [3.173]}, "bonds_in_HSE06_Å": {"W–S": [2.4]}, "band_gap_eV": {"HSE06": 2.36, "screened hybrid": 2.93, "r²SCAN+rVV10": 1.97, "rev-vdW-DF2": 1.86, "r²SCAN+rVV10 with spin–orbit coupling": 1.71, "G₀W₀ from r²SCAN, on HSE06's structure": 2.7}, "valence_band_from_the_vacuum_eV": {"HSE06": -6.11, "screened hybrid": -6.43, "r²SCAN+rVV10": -5.95, "rev-vdW-DF2": -5.93, "r²SCAN+rVV10 with spin–orbit coupling": -5.72}, "static_screening_length_in_r²SCAN+rVV10_Å": 37.7, "formation_energy_eV_per_formula_unit": {"HSE06": -2.74, "r²SCAN+rVV10": -2.55, "rev-vdW-DF2": -2.49}}, "formation_energy_when_neutral_eV": {"caution": "Some of these results are doubtful; see the notes after them.", "from bcc W": {"HSE06": 6.71, "r²SCAN+rVV10": 6.64, "rev-vdW-DF2": 6.29, "r²SCAN+rVV10 in the large cell": 6.61}, "W-rich": {"HSE06": 6.71, "r²SCAN+rVV10": 6.64, "rev-vdW-DF2": 6.29}, "S-rich": {"HSE06": 9.46, "r²SCAN+rVV10": 9.19, "rev-vdW-DF2": 8.78}, "notes_on_the_results": {"caution": ["At the charge 0 the same atoms were 2.4 eV lower as another defect, in HSE06, which isn't counted."]}}, "energy_released_as_the_free_neutral_atom_joins_the_sheet_eV": {"HSE06": 0.95, "r²SCAN+rVV10": 1.71, "rev-vdW-DF2": 2.44, "r²SCAN+rVV10 in the large cell": 1.74}, "charge_with_the_Fermi_level_at_mid_gap": {"HSE06": "0", "screened hybrid": "0", "r²SCAN+rVV10": "0", "rev-vdW-DF2": "0"}, "charges_stable_within_the_gap": {"HSE06": [1, 0, -1], "screened hybrid": [1, 0, -1]}, "charge_transition_levels": [{"transition": "(+1/0)", "caution": "Some of these results are doubtful; see the notes after them.", "from_the_vacuum_eV": {"HSE06": -5.27, "screened hybrid": -5.36, "r²SCAN+rVV10": -5.41, "rev-vdW-DF2": -5.5, "r²SCAN+rVV10 with spin–orbit coupling": -5.42, "r²SCAN+rVV10 in the large cell": -5.41}, "above_the_valence_band_eV": {"HSE06": 0.85, "screened hybrid": 1.07, "r²SCAN+rVV10": 0.54, "rev-vdW-DF2": 0.43, "r²SCAN+rVV10 with spin–orbit coupling": 0.3, "r²SCAN+rVV10 in the large cell": 0.54}, "below_the_conduction_band_eV": {"HSE06": 1.51, "screened hybrid": 1.86, "r²SCAN+rVV10": 1.43, "rev-vdW-DF2": 1.44, "r²SCAN+rVV10 with spin–orbit coupling": 1.41, "r²SCAN+rVV10 in the large cell": 1.43}, "notes_on_the_results": {"caution": ["At the charge +1, r²SCAN+rVV10 has another shape or spin than HSE06, and rev-vdW-DF2 starts from that. At the charge +1 the same atoms were 1.8 eV lower as another defect, in HSE06, which isn't counted. At the charge 0 the same atoms were 2.4 eV lower as another defect, in HSE06, which isn't counted."]}}, {"transition": "(0/-1)", "caution": "Some of these results are doubtful; see the notes after them.", "from_the_vacuum_eV": {"HSE06": -4.01, "screened hybrid": -4.06, "r²SCAN+rVV10": -4.09, "rev-vdW-DF2": -4.15, "r²SCAN+rVV10 with spin–orbit coupling": -4.08, "r²SCAN+rVV10 in the large cell": -4.07}, "above_the_valence_band_eV": {"HSE06": 2.1, "screened hybrid": 2.37, "r²SCAN+rVV10": 1.87, "rev-vdW-DF2": 1.77, "r²SCAN+rVV10 with spin–orbit coupling": 1.65, "r²SCAN+rVV10 in the large cell": 1.88}, "below_the_conduction_band_eV": {"HSE06": 0.26, "screened hybrid": 0.55, "r²SCAN+rVV10": 0.11, "rev-vdW-DF2": 0.09, "r²SCAN+rVV10 with spin–orbit coupling": 0.06, "r²SCAN+rVV10 in the large cell": 0.09}, "notes_on_the_results": {"caution": ["At the charge 0 the same atoms were 2.4 eV lower as another defect, in HSE06, which isn't counted."]}}], "agreement_of_the_methods": "HSE06, r²SCAN+rVV10 and rev-vdW-DF2 agree on the sign of the formation energy from the elements, and span 0.42 eV, or 6% of the largest. HSE06, screened hybrid, r²SCAN+rVV10 and rev-vdW-DF2 agree on its charge at mid-gap. From the vacuum, the 4 functionals' (+1/0) levels span 0.23 eV, or 10% of HSE06's gap. From the vacuum, the 4 functionals' (0/-1) levels span 0.14 eV, or 6% of HSE06's gap.", "states": [{"charge": 1, "method": "HSE06", "net_spin_μB": 5, "structure": "One W lies 1.41 Å beyond the sheet's outer plane of atoms, in line with a site of W along the normal, with 3 S at 2.37 Å and 1 W at 2.92 Å.", "largest_moments_μB": ["W 3.50", "S 0.17", "S 0.17", "S 0.17", "W 0.14", "W 0.10", "W 0.10"], "Bader_charges_e": ["W +0.94"], "one_electron_levels_in_the_gap_eV": {"HSE06": ["0.39 (×3): up, filled, 72% on W, 28% on S", "1.58: up, empty, 80% on W, 20% on S", "2.01: down, empty, 61% on W, 39% on S", "2.17 (×2): down, empty, 62% on W, 38% on S", "2.29 (×2): down, empty, 64% on W, 36% on S"], "r²SCAN+rVV10 with spin–orbit coupling": ["0.26: filled", "0.75: empty", "1.04: empty", "1.13: empty", "1.25: empty", "1.29: empty", "1.53 (×2): empty"]}, "charge_correction_eV": 0.92, "nearest_atoms": ["W 0.00 0.00 3.02", "S 0.00 1.94 1.66", "S -1.68 -0.97 1.66", "S 1.68 -0.97 1.66", "W 0.00 0.00 0.10"], "next_states_found": [{"higher_by_eV": {"HSE06": 0.12}, "net_spin_μB": 1, "structure": "One W lies 0.16 Å beyond the sheet's outer plane of atoms, in a hollow, with 4 S at 2.28 (×2), 2.50 and 2.56 Å and 5 W at 2.35, 2.91 (×2) and 3.78 (×2) Å. Of the host's atoms, these have drawn apart: S–W from 2.40 to 3.52 Å (×2). The sheet bends by 0.2 Å across the cell."}, {"higher_by_eV": {"HSE06": 0.43}, "net_spin_μB": 3, "structure": "One W lies 1.10 Å beyond the sheet's outer plane of atoms, in line with a site of W along the normal, with 3 S at 2.22 and 2.36 (×2) Å and 1 W at 2.69 Å. Of the host's atoms, these have drawn apart: S–W from 2.40 to 3.09 Å."}]}, {"charge": 0, "method": "HSE06", "net_spin_μB": 0, "structure": "One W lies 0.06 Å beyond the sheet's outer plane of atoms, in a hollow, with 4 S at 2.29 (×2), 2.51 and 2.53 Å and 5 W at 2.34, 2.85 (×2) and 3.76 (×2) Å. Of the host's atoms, these have drawn apart: S–W from 2.40 to 3.55 Å (×2). The sheet bends by 0.2 Å across the cell.", "Bader_charges_e": ["W +0.86"], "one_electron_levels_in_the_gap_eV": {"HSE06": ["0.16: filled, 63% on W, 37% on S", "0.75: filled, 65% on W, 35% on S", "1.96: empty, 67% on W, 33% on S", "2.21: empty, 64% on W, 35% on S"], "r²SCAN+rVV10 with spin–orbit coupling": ["0.58 (×2): filled", "1.31 (×2): empty", "1.56 (×2): empty", "1.65 (×2): empty"]}, "nearest_atoms": ["W 0.00 0.00 1.64", "S -2.26 -0.13 2.02", "S 2.26 -0.13 2.02", "W 0.00 1.01 -0.47", "S 0.00 2.50 1.40", "S 0.00 -2.52 1.83", "W 1.79 -1.75 0.27", "W -1.79 -1.75 0.27", "S 1.76 -0.08 -1.53", "S -1.76 -0.08 -1.53"], "next_states_found": [{"higher_by_eV": {"HSE06": 0.17}, "net_spin_μB": 6, "structure": "One W lies 1.58 Å beyond the sheet's outer plane of atoms, in line with a site of W along the normal, with 3 S at 2.44 Å and 1 W at 3.10 Å."}, {"higher_by_eV": {"HSE06": 0.24}, "net_spin_μB": 2, "structure": "One W lies 0.20 Å beyond the sheet's outer plane of atoms, in a hollow, with 4 S at 2.27 (×2), 2.48 and 2.66 Å and 5 W at 2.35, 3.01 (×2) and 3.75 (×2) Å. Of the host's atoms, these have drawn apart: S–W from 2.40 to 3.53 Å (×2)."}]}, {"charge": -1, "method": "HSE06", "net_spin_μB": 1, "structure": "One W lies 1.54 Å from the sheet's middle plane, in a hollow, with 4 S at 2.29 (×2) and 2.56 (×2) Å and 5 W at 2.32, 2.85 (×2) and 3.71 (×2) Å. Of the host's atoms, these have drawn apart: S–W from 2.40 to 3.58 Å (×2). The sheet bends by 0.2 Å across the cell.", "largest_moments_μB": ["W 0.32", "W 0.14", "W 0.14", "W 0.07", "W 0.06"], "Bader_charges_e": ["W +0.85"], "one_electron_levels_in_the_gap_eV": {"HSE06": ["0.22: up, filled, 70% on W, 30% on S", "0.27: up, filled, 60% on W, 40% on S", "0.85: up, filled, 66% on W, 34% on S", "1.43: up, filled, 67% on W, 33% on S", "2.33: up, empty, 65% on W, 35% on S", "0.23: down, filled, 70% on W, 30% on S", "0.38: down, filled, 59% on W, 41% on S", "0.96: down, filled, 66% on W, 34% on S", "2.17: down, empty, 66% on W, 34% on S"], "r²SCAN+rVV10 with spin–orbit coupling": ["0.03: filled", "0.08: filled", "0.19: filled", "0.23: filled", "0.67: filled", "0.76: filled", "1.18: filled", "1.51: empty", "1.67: empty"]}, "charge_correction_eV": 0.77, "nearest_atoms": ["W 0.00 0.00 1.56", "S 2.24 -0.14 2.03", "S -2.24 -0.14 2.03", "W 0.00 1.09 -0.48", "S 0.00 2.55 1.39", "S 0.00 -2.55 1.79", "W 1.81 -1.79 0.27", "W -1.81 -1.79 0.27", "S 1.74 -0.09 -1.52", "S -1.74 -0.09 -1.52", "W 3.26 0.93 0.05", "W -3.26 0.93 0.05"], "next_states_found": [{"higher_by_eV": {"HSE06": 0.32}, "net_spin_μB": 3, "structure": "One W lies 0.26 Å beyond the sheet's outer plane of atoms, in a hollow, with 4 S at 2.27 (×2), 2.55 and 2.60 Å and 5 W at 2.37, 3.00 (×2) and 3.78 (×2) Å. Of the host's atoms, these have drawn apart: S–W from 2.40 to 3.51 Å (×2)."}]}], "lowest_neutral_shapes_of_the_search": [{"method": "r²SCAN+rVV10, roughly, in the small cell", "above_the_lowest_eV": 0.0, "net_spin_μB": 0, "structure": "One W lies 0.04 Å beyond the sheet's outer plane of atoms, in a hollow, with 4 S at 2.29 (×2), 2.51 and 2.54 Å and 5 W at 2.35, 2.83, 2.87, 3.72 and 3.74 Å. Of the host's atoms, these have drawn apart: S–W from 2.41 to 3.56 Å and S–W from 2.41 to 3.58 Å."}, {"method": "r²SCAN+rVV10, roughly, in the small cell", "above_the_lowest_eV": 0.21, "net_spin_μB": 6, "structure": "One W lies 1.53 Å beyond the sheet's outer plane of atoms, in line with a site of W along the normal, with 3 S at 2.41 Å and 1 W at 3.06 Å."}, {"method": "r²SCAN+rVV10, roughly, in the small cell", "above_the_lowest_eV": 0.39, "net_spin_μB": 4, "structure": "One W lies 1.14 Å beyond the sheet's outer plane of atoms, in line with a site of W along the normal, with 3 S at 2.22 and 2.34 (×2) Å and 1 W at 2.76 Å. Of the host's atoms, these have drawn apart: S–W from 2.41 to 3.11 Å."}, {"method": "r²SCAN+rVV10, roughly, in the small cell", "above_the_lowest_eV": 0.51, "net_spin_μB": 6, "structure": "One W lies 1.80 Å beyond the sheet's outer plane of atoms, in a hollow, with 3 S at 2.55 Å and 3 W at 3.81 Å."}], "the_same_neutral_atoms_as_another_defect": {"lower_by_eV": {"HSE06": 2.36, "r²SCAN+rVV10": 2.33}, "method": "HSE06", "net_spin_μB": 0, "structure": "One S lies 2.15 Å outwards and 0.37 Å sideways from a site of S, with 1 W at 2.13 Å. From it, that site's other neighbours are 3 W at 3.87 and 4.37 (×2) Å. One W lies 0.33 Å outwards and 0.73 Å sideways from a site of S, with 3 S at 2.13 and 2.48 (×2) Å and 4 W at 2.61 (×2), 3.02 and 3.45 Å."}, "run_times": ["r²SCAN+rVV10 single point in our DFT code (48 atoms): 13 s on 4 vCPUs (AMD EPYC).", "r²SCAN+rVV10 rough relaxations of the search, up to eight in turn, in our DFT code, 22 runs (49 atoms): 99 to 1,735 s each on 4 vCPUs (AMD EPYC, Intel Xeon).", "relaxations with a learned potential, and not DFT (49 atoms): 14 s on one shared H100.", "relaxations with the learned potential PET-MAD, and not DFT (49 atoms): 160 s on 16 vCPUs (AMD EPYC).", "r²SCAN+rVV10 single point in our DFT code, 7 runs (108 to 109 atoms): 21 to 110 s each on 16 vCPUs (AMD EPYC).", "r²SCAN+rVV10 relaxation in our DFT code, 15 runs (109 atoms): 46 to 259 s each on 16 vCPUs (AMD EPYC).", "HSE06 single point in our DFT code (108 atoms): 15 s on one H200.", "HSE06 relaxation in our DFT code, 4 runs (109 atoms): 136 to 580 s each on 16 vCPUs (AMD EPYC).", "HSE06 relaxation in our DFT code, 10 runs (109 atoms): 13 to 36 s each on one H200.", "HSE06 relaxation in our DFT code, 4 runs (109 atoms): 16 to 21 s each on one H100.", "r²SCAN+rVV10 search for a lower electronic state in our DFT code, 6 runs (109 atoms): 128 to 454 s each on 16 vCPUs (AMD EPYC, Intel Xeon).", "HSE06 search for a lower electronic state in our DFT code, 5 runs (109 atoms): 34 to 50 s each on one H200.", "HSE06 search for a lower electronic state in our DFT code (109 atoms): 53 s on one H100.", "screened hybrid single point in our DFT code (108 atoms): 20 s on one H200.", "screened hybrid single point with a search for a lower electronic state in our DFT code, 2 runs (109 atoms): 36 to 103 s each on one H100.", "rev-vdW-DF2 single point in our DFT code (108 atoms): 19 s on 16 vCPUs (AMD EPYC).", "rev-vdW-DF2 relaxation with a search for a lower electronic state in our DFT code, 5 runs (109 atoms): 47 to 351 s each on 16 vCPUs (AMD EPYC, Intel Xeon).", "r²SCAN+rVV10 spin–orbit single point in our DFT code (108 atoms): 9 s on one H200.", "r²SCAN+rVV10 spin–orbit single point with a search for a lower electronic state in our DFT code, 2 runs (109 atoms): 19 to 45 s each on one H100.", "r²SCAN+rVV10 single point in our DFT code (243 atoms): 12 s on one H100.", "r²SCAN+rVV10 relaxation in our DFT code (244 atoms): 24 s on one H100.", "screened hybrid single point with a search for a lower electronic state in our DFT code, 3 runs (109 atoms): 42 to 93 s each on one H200.", "r²SCAN+rVV10 spin–orbit single point with a search for a lower electronic state in our DFT code, 3 runs (109 atoms): 15 to 35 s each on one H200.", "r²SCAN+rVV10 relaxation in our DFT code, 4 runs (244 atoms): 17 to 28 s each on one H200."]}